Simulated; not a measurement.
{"formula": "Ti3VAl2C2", "space_group": "P3m1", "property": "relaxed structure and formation energy", "method": {"name": "r²SCAN", "program": "dft", "known_error": "On alloys and other crystals with few anions or none in our tests, it missed measured formation enthalpies by 0.05 eV per atom and volumes by 1.5% on average. Its competing phases and elements may have used any of our builds. Put on one zero, their energies agreed within 0.13 meV per atom in nine of ten, but about one magnetic run in fifty ended in another state."}, "notes": ["A learned potential took the relaxation's first steps, and DFT finished it. No distortion of lower symmetry was looked for, except any that an order of spins or orbitals brings, so the crystal may be unstable against one.", "In our tests the cohesive energies of 22 transition metals missed by 0.4 eV per atom on average, and a compound carries its elements' errors in proportion.", "The states at the Fermi level are averaged over about 0.1 eV.", "A label such as Ti1 counts that element's sites, in the structure's order.", "The formation energy is relative to ω-Ti (lower in r²SCAN than its usual form), bcc V, fcc Al and graphite.", "Our list of phases has no other structure of this formula, so none was compared."], "structure": {"cell": {"a": 3.006, "c": 13.578}, "sites": [["Ti", "1a", 0, 0, 0], ["Ti", "1a", 0, 0, 0.3368], ["Ti", "1b", "1/3", "2/3", 0.5081], ["V", "1b", "1/3", "2/3", 0.8335], ["Al", "1a", 0, 0, 0.676], ["Al", "1b", "1/3", "2/3", 0.1683], ["C", "1c", "2/3", "1/3", 0.4219], ["C", "1c", "2/3", "1/3", 0.9127]], "relaxed_in": "r²SCAN", "before_relaxation": {"source": "a calculated one from the Open Quantum Materials Database", "space_group": "P3m1", "cell": {"a": 3.021, "c": 13.593}, "sites": [["Ti", "1a", 0, 0, 0], ["Ti", "1a", 0, 0, 0.3369], ["Ti", "1b", "1/3", "2/3", 0.5088], ["V", "1b", "1/3", "2/3", 0.8339], ["Al", "1a", 0, 0, 0.6762], ["Al", "1b", "1/3", "2/3", 0.1678], ["C", "1c", "2/3", "1/3", 0.4225], ["C", "1c", "2/3", "1/3", 0.9125]]}}, "values": {"formation_energy_eV_per_atom": -0.733, "energy_above_hull_meV_per_atom": 17, "cohesive_energy_eV_per_atom": 5.88, "band_gap_eV": 0.0, "states_at_fermi_level_per_eV_per_atom": 0.43, "unenhanced_sommerfeld_coefficient_mJ_per_K2_per_mol_of_atoms": 1.02, "density_g_per_cm3": 4.26, "volume_Å3_per_atom": 13.28, "magnetic_order": "none", "dimensions_of_bonding": 3, "is_polar": true, "nearest_neighbours_Å": {"V–C": 2.04, "Ti–C": 2.09, "V–Al": 2.76, "Ti–Al": 2.86}, "neighbours": {"Ti1": "3 C at 2.10 Å, 3 V at 2.85 Å, 3 Al at 2.87 Å and 6 Ti at 3.01 Å", "Ti2 and Ti3": "3 C at 2.09 Å, 3 Al at 2.86 to 2.87 Å and 9 Ti at 2.90 to 3.01 Å", "V": "3 C at 2.04 Å, 3 Al at 2.76 Å, 3 Ti at 2.85 Å and 6 V at 3.01 Å", "Al1": "3 V at 2.76 Å, 3 Ti at 2.86 Å and 6 Al at 3.01 Å [anticuboctahedron]", "Al2": "6 Ti at 2.87 Å and 6 Al at 3.01 Å [anticuboctahedron]", "C1": "6 Ti at 2.09 Å [CTi₆ octahedron]", "C2": "3 V at 2.04 Å and 3 Ti at 2.10 Å [CV₃Ti₃ octahedron, angles 87 to 95°]"}, "lowest_mixture_of_other_formulas": [{"formula": "Ti3AlC2", "space_group": "P6_3/mmc", "share_of_atoms": 0.75, "formation_energy_eV_per_atom": -0.883, "structure_is_from": "the Materials Project"}, {"formula": "VAl", "space_group": "P2_1/m", "share_of_atoms": 0.25, "formation_energy_eV_per_atom": -0.351, "structure_is_from": "OQMD"}], "energy_above_that_mixture_meV_per_atom": 17}, "notes_on_the_results": {"notes": ["The hull is built from a list of measured and predicted phases of these elements, in the same method. Most of those were relaxed by a learned potential and then loosely by DFT, which in a few left the potential's cell as it was. Where a further search of such a phase's structure and magnetic order ended lower and lowers the hull, that result counts.", "Through its 3 C, Ti1 shares edges with 3 V, and corners with 6 Ti (Ti–C–Ti 91°) and 3 V. Through their 3 C, Ti2 and Ti3 each share edges with 3 Ti, and corners with 9 Ti (Ti–C–Ti 92 to 180°). Through its 3 C, V shares edges with 3 Ti, and corners with 3 Ti and 6 V (V–C–V 95°). That count leaves out Al.", "No lower state came from starting with parallel or opposed spins."]}, "run_times": {"relaxation_and_ground_state": ["The learned potential PET-OMat, first guess at the structure, which DFT may not use (8 atoms): 8 s on 4 vCPUs (AMD EPYC).", "r²SCAN single point, 7 runs: from 8 s (8 atoms, 288 k-points, light settings) to 24 s (16 atoms, 144 k-points, spin-polarised, light settings) on 4 vCPUs (AMD EPYC), summing to 1.8 min.", "r²SCAN single point, 2 runs (16 atoms, 144 k-points, spin-polarised, light settings): 23 to 29 s each on 16 vCPUs (AMD EPYC).", "r²SCAN relaxation (8 atoms, 432 k-points, 5 steps): 10 s on 16 vCPUs (AMD EPYC).", "r²SCAN single point with band energies (8 atoms, 441 k-points, bands at 259 k-points): 10 s on 16 vCPUs (AMD EPYC).", "Together these used 27 vCPU-minutes."]}}